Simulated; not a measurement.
{"formula": "CaZn2(PO4)2", "space_group": "P-1", "property": "effective masses", "method": {"name": "r²SCAN without spin–orbit coupling or phonons, as the bare bands' conductivity masses, averaged over each edge's carriers at 300 K", "program": "The DFT code and BoltzTraP2 26.3.1"}, "notes": ["A carrier's mass is the harmonic mean over directions.", "The distance to the next band is the least at one k-point, among the states within 0.1 eV of the edge.", "Coordinates of k are in the reciprocal axes of the conventional cell.", "The remaining notes are on the crystal's structure and ground state.", "The gap in r²SCAN is typically 20 to 30% too narrow, by our tests."], "caution": "Some of these results are doubtful; see the notes after them.", "structure": {"cell": {"a": 4.963, "b": 8.411, "c": 8.953, "alpha": 113.72, "beta": 102.32, "gamma": 94.3}, "sites": [["Ca", "2i", 0.2235, 0.232, 0.0553], ["Zn", "2i", 0.1629, 0.4212, 0.7155], ["Zn", "2i", 0.3792, 0.1098, 0.4134], ["P", "2i", 0.1102, 0.7802, 0.6932], ["P", "2i", 0.3146, 0.7071, 0.1785], ["O", "2i", -0.007, 0.6697, 0.1471], ["O", "2i", 0.0094, 0.3858, 0.2931], ["O", "2i", 0.0406, 0.9395, 0.83], ["O", "2i", 0.0585, 0.2258, 0.4792], ["O", "2i", 0.3796, 0.7539, 0.0425], ["O", "2i", 0.4244, 0.7877, 0.7026], ["O", "2i", 0.4354, 0.8674, 0.3556], ["O", "2i", 0.4367, 0.5496, 0.1949]], "relaxed_in": "r²SCAN", "starting_structure": "a calculated one from the Materials Project"}, "values": {"electron_mass_mₑ": 0.54, "electron_masses_by_direction_mₑ": {"at 33° from a": 0.49, "at 38° from b": 0.54, "at 13° from the normal to the ab plane": 0.59}, "electron_density_of_states_mass_mₑ": 0.53, "effective_density_of_conduction_states_at_300_K_per_cm3": 9.6e+18, "conduction_bottom_at": "Γ", "distance_to_the_next_conduction_band_eV": 1.88, "hole_mass_mₑ": 5.9, "hole_masses_by_direction_mₑ": {"at 36° from the normal to the ab plane": 2.9, "at 30° from the normal to the bc plane": 10, "at 41° from b": 17}, "hole_density_of_states_mass_mₑ": 8.0, "effective_density_of_valence_states_at_300_K_per_cm3": 5.7e+20, "valence_top_at": "near k = (0.42, 0.29, −0.3)", "distance_to_the_next_valence_band_eV": 0.07}, "ground_state": {"method": "r²SCAN", "program": "dft", "energy_above_hull_meV_per_atom": 0, "magnetic_order": "none"}, "notes_on_the_results": {"on_the_method": {"known_error": "We have no test on bands as narrow as its holes', whose masses depend strongly on the functional, and whose real carriers often hop as small polarons, while in our tests the electrons' masses of 12 semiconductors were 8% off HSE06's."}}, "run_times": {"this_property": ["r²SCAN single point with band energies, 6 runs (26 atoms, 40 k-points): from 6 s (bands at 1 k-point) to 54 s (bands at 293 k-points) on 16 vCPUs, summing to 3.0 min.", "BoltzTraP2, band interpolation and Boltzmann transport (26 atoms, 7 bands, 557 irreducible k-points): 9 s on 4 vCPUs (Intel Xeon).", "Together these used 49 vCPU-minutes."]}}